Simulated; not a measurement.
{"formula": "Rb(O2)F2", "space_group": "P-1", "property": "relaxed structure and formation energy", "method": {"name": "r²SCAN+rVV10", "program": "dft", "known_error": "On layered crystals in our tests, it missed measured formation enthalpies by 0.08 eV per atom and volumes by 1.9% on average; but in 131 F-rich crystals, r²SCAN+rVV10, mostly without a U, made every volume smaller than the measured one, by 6% on average. Its competing phases and elements may have used any of our builds. Put on one zero, their energies agreed within 0.13 meV per atom in nine of ten, but about one magnetic run in fifty ended in another state."}, "notes": ["DFT took every step of the relaxation. No distortion of lower symmetry was looked for, except any that an order of spins or orbitals brings, so the crystal may be unstable against one.", "The hull is built from a list of measured and predicted phases of these elements, in the same method. Most of those were relaxed by a learned potential and then loosely by DFT, which in a few left the potential's cell as it was.", "The formation energy is relative to bcc Rb, O₂ molecules and F₂ molecules.", "Its gap is called direct or indirect in the zone of the magnetic cell, which is twice as large as the crystal's primitive cell and folds its bands.", "Where the moments lie on non-metals, the gap in r²SCAN+rVV10 can be far narrower than a hybrid functional's.", "r²SCAN+rVV10 can choose the wrong magnetic order, or give one to a crystal that really has none."], "caution": "Some of these results are doubtful; see the notes after them.", "structure": {"cell": {"a": 3.919, "b": 4.027, "c": 6.145, "alpha": 79.29, "beta": 76.53, "gamma": 65.81}, "sites": [["Rb", "1a", 0, 0, 0], ["O", "2i", 0.4968, 0.6437, 0.5049], ["F", "2i", 0.2694, 0.3163, 0.2393]], "relaxed_in": "r²SCAN+rVV10", "before_relaxation": {"source": "a calculated one from the Alexandria database", "space_group": "C2/m", "cell": {"a": 7.338, "b": 4.353, "c": 7.135, "beta": 95.55}, "sites": [["Rb", "2a", 0, 0, 0], ["O", "4i", 0.4198, 0, 0.4732], ["F", "4i", 0.3547, 0, 0.1935]]}}, "values": {"formation_energy_eV_per_atom": -1.214, "energy_above_hull_meV_per_atom": 65, "cohesive_energy_eV_per_atom": 2.87, "band_gap_eV": 1.58, "gap_is_direct": false, "least_direct_gap_eV": 1.61, "density_g_per_cm3": 3.02, "volume_Å3_per_atom": 17.12, "magnetic_order": "antiferromagnetic", "kind_of_order_is_decided_in_this_method": false, "net_moment_μB_per_formula_unit": 0.0, "dimensions_of_bonding": 2, "is_polar": false, "nearest_neighbours_Å": {"O–O": 1.16, "O–F": 2.05, "Rb–F": 2.72}, "neighbours": {"Rb": "6 F (2 at 2.72, 2 at 2.77 and 2 at 2.78 Å) [RbF₆ octahedron, angles 78 to 102°]", "O": "1 O at 1.16 Å", "F": "1 O at 2.05 Å and 3 Rb (1 at 2.72, 1 at 2.77 and 1 at 2.78 Å)"}, "shortest_distances_of_other_pairs_Å": {"Rb–Rb": 3.92}, "lowest_mixture_of_other_formulas": [{"formula": "RbF2", "space_group": "I4/mmm", "share_of_atoms": 0.6, "formation_energy_eV_per_atom": -2.086, "structure_is_from": "Alexandria"}, {"formula": "O2", "space_group": "C2/m", "share_of_atoms": 0.4, "formation_energy_eV_per_atom": -0.068, "structure_is_from": "the Materials Project"}], "energy_above_that_mixture_meV_per_atom": 65, "lower_form_from_a_second_start": {"space_group": "C2/m", "cell": {"a": 7.814, "b": 4.992, "c": 4.207, "beta": 117.17}, "sites": [["Rb", "2a", 0, 0, 0], ["O", "4i", 0.4163, 0, 0.4286], ["F", "4i", 0.2793, 0, 0.7582]]}}, "notes_on_the_results": {"notes": ["The crystal's relaxation began in space group C2/m with 5 atoms in the primitive cell, and didn't keep that symmetry.", "The strongest bonds, judged by their lengths, form layers and separate O₂ groups, and the shortest contact between those is O–F at 2.05 Å.", "Started from a learned potential's guess instead, DFT relaxes the crystal into another form, with space group C2/m and 14.60 Å³ per atom, which is 14 meV per atom lower, and which the energy above the hull doesn't count. That form is antiferromagnetic, with moments of up to 0.32 μB within atomic spheres.", "Neighbours in that form: Rb has 8 F (2 at 2.80, 2 at 2.93 and 4 at 2.94 Å) and 2 O at 2.91 Å [8 more O at 3.31 to 3.32 Å]. O has 1 O at 1.16 Å and 1 Rb at 2.91 Å. F has 1 O at 2.10 Å and 4 Rb (1 at 2.80, 1 at 2.93 and 2 at 2.94 Å).", "The other values and the later notes are of the crystal, and not of that form.", "Another structure of this formula, one from Alexandria in space group C2/m, lies 6 meV per atom above the crystal.", "The magnetic order is undecided, since the lowest states are too close to rank with confidence.", "The pattern of the opposed spins is in doubt, since the order that was lowest in rougher runs seems to lack a change of structure by which the ground state gained. The gap depends on the order: in r²SCAN+rVV10 and on the same k-points, another state, with a net moment of 1.0 μB per formula unit, has a gap that is 0.14 eV narrower."]}, "run_times": {"relaxation_and_ground_state": ["The learned potential PET-MAD, first guess at the structure, which DFT may not use (5 atoms): 14 s on 4 vCPUs (AMD EPYC).", "r²SCAN+rVV10 single point, 26 runs: from 5 s (5 atoms, 75 k-points, light settings) to 22 s (5 atoms, 196 k-points, spin-polarised, light settings) on 4 vCPUs (Intel Xeon), summing to 5.0 min.", "r²SCAN+rVV10 single point, 9 runs (spin-polarised): from 4 s (10 atoms, 108 k-points, light settings) to 8 s (10 atoms, 96 k-points, light settings) on 16 vCPUs, summing to 51 s.", "r²SCAN+rVV10 relaxation, 9 runs (spin-polarised): from 6 s (5 atoms, 108 k-points, 8 steps) to 14 s (10 atoms, 210 k-points, 6 steps) on 16 vCPUs, summing to 85 s.", "r²SCAN+rVV10 relaxation, 2 runs (5 atoms, spin-polarised): 14 s (75 k-points, 2 steps) and 28 s (48 k-points, 11 steps) on 4 vCPUs (Intel Xeon).", "r²SCAN+rVV10 single point with band energies, 2 runs (10 atoms, 240 k-points, spin-polarised): 12 s (bands at 90 k-points) and 19 s (bands at 185 k-points) on 16 vCPUs (Intel Xeon).", "Together these used 68 vCPU-minutes."]}}